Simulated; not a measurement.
{"formula": "Rb2BaSnTe4", "space_group": "I-42m", "property": "Bader charges", "method": {"name": "r²SCAN+rVV10, with Bader's analysis of the density", "program": "our DFT code", "known_error": "In our tests on over 100 crystals, our DFT code's and VASP's mean charges of an element differed by 0.01 e in the median, and by about 0.3 e at most, in perchlorates, where our DFT code's match a calculation with all the electrons."}, "notes": ["A Bader charge is not an oxidation state: in a salt it's usually smaller, and in an alloy it also counts how the atoms share the space.", "Our own script averages the atoms' charges, and gives any maximum of the density on a bond between two like atoms of a non-metal or metalloid to those atoms.", "The values leave out spin–orbit coupling.", "The remaining notes are on the crystal's structure and ground state.", "The gap in r²SCAN+rVV10 is typically 20 to 30% too narrow, by our tests.", "With spin–orbit coupling a gap in r²SCAN+rVV10 is usually too narrow, so it needn't be nearer the real one than the gap without."], "structure": {"cell": {"a": 8.662, "c": 8.339}, "sites": [["Rb", "4c", 0, 0.5, 0], ["Ba", "2a", 0, 0, 0], ["Sn", "2b", 0, 0, 0.5], ["Te", "8i", 0.1858, 0.1858, 0.3053]], "relaxed_in": "r²SCAN+rVV10", "starting_structure": "a calculated one, made by putting other elements into a structure from the Materials Project or the Crystallography Open Database and relaxing it with the learned potential PET-OMat"}, "values": {"mean_charges_e": {"Rb": 0.77, "Ba": 1.42, "Sn": 0.76, "Te": -0.93}, "mean_basin_volumes_Å3": {"Rb": 28.4, "Ba": 30.8, "Sn": 25.3, "Te": 50.0}}, "ground_state": {"method": "r²SCAN+rVV10", "program": "our DFT code", "energy_above_hull_meV_per_atom": 12, "magnetic_order": "none"}, "run_times": {"this_property": ["Our DFT code, r²SCAN+rVV10 single point with Bader charges (8 atoms, 5×5×5 k-mesh): 26 s on 4 vCPUs (Intel Xeon)."]}}